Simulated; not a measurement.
{"formula": "MnPS", "space_group": "P2_1/c", "property": "relaxed structure and formation energy", "method": {"name": "r²SCAN", "program": "dft", "known_error": "On magnetic metals in our tests, it missed measured formation enthalpies by 0.08 eV per atom and volumes by 2% on average. Its competing phases and elements may have used any of our builds. Put on one zero, their energies agreed within 0.13 meV per atom in nine of ten, but about one magnetic run in fifty ended in another state."}, "notes": ["A learned potential took the relaxation's first steps, and DFT finished it. No distortion of lower symmetry was looked for, except any that an order of spins or orbitals brings, so the crystal may be unstable against one.", "The hull is built from a list of measured and predicted phases of these elements, in the same method. Most of those were relaxed by a learned potential and then loosely by DFT, which in a few left the potential's cell as it was.", "In our tests the cohesive energies of 22 transition metals missed by 0.4 eV per atom on average, and a compound carries its elements' errors in proportion.", "r²SCAN can give a metal moments that are too large, or that the real one lacks, and can choose the wrong order."], "caution": "Some of these results are doubtful; see the notes after them.", "structure": {"cell": {"a": 5.818, "b": 5.666, "c": 5.722, "beta": 108.22}, "sites": [["Mn", "4e", 0.248, -0.0045, 0.2432], ["P", "4e", 0.3573, 0.6211, 0.1624], ["S", "4e", 0.1515, 0.1227, 0.8259]], "relaxed_in": "r²SCAN", "before_relaxation": {"source": "a calculated one from the Alexandria database", "space_group": "P2_1/c", "cell": {"a": 5.664, "b": 5.64, "c": 5.65, "beta": 118.79}, "sites": [["Mn", "4e", 0.2464, 0.0019, 0.2459], ["P", "4e", 0.3407, 0.6419, 0.1587], ["S", "4e", 0.1631, 0.1248, 0.8327]]}}, "values": {"formation_energy_eV_per_atom": -0.502, "energy_above_hull_meV_per_atom": 248, "cohesive_energy_eV_per_atom": 3.69, "band_gap_eV": 0.0, "states_at_fermi_level_per_eV_per_atom": 0.13, "unenhanced_sommerfeld_coefficient_mJ_per_K2_per_mol_of_atoms": 0.32, "density_g_per_cm3": 4.37, "volume_Å3_per_atom": 14.93, "magnetic_order": "antiferromagnetic", "kind_of_order_is_decided_in_this_method": true, "net_moment_μB_per_formula_unit": 0.0, "dimensions_of_bonding": 3, "is_polar": false, "nearest_neighbours_Å": {"P–S": 2.22, "Mn–P": 2.3}, "neighbours": {"Mn": "3 P (2 at 2.30 and 1 at 2.38 Å) and 3 S (1 at 2.32, 1 at 2.33 and 1 at 2.39 Å) [MnP₃S₃ octahedron, angles 85 to 94°]", "P": "1 S at 2.22 Å and 3 Mn (2 at 2.30 and 1 at 2.38 Å)", "S": "1 P at 2.22 Å and 3 Mn (1 at 2.32, 1 at 2.33 and 1 at 2.39 Å)"}, "shortest_distances_of_other_pairs_Å": {"Mn–Mn": 3.32}, "lowest_mixture_of_other_formulas": [{"formula": "MnS", "space_group": "F-43m", "share_of_atoms": 0.444, "formation_energy_eV_per_atom": -1.12, "structure_is_from": "the Materials Project"}, {"formula": "MnP4", "space_group": "P-1", "share_of_atoms": 0.37, "formation_energy_eV_per_atom": -0.347, "structure_is_from": "the Materials Project"}, {"formula": "MnPS3", "space_group": "C2/m", "share_of_atoms": 0.185, "formation_energy_eV_per_atom": -0.668, "structure_is_from": "the Materials Project"}], "energy_above_that_mixture_meV_per_atom": 248}, "notes_on_the_results": {"notes": ["The states at the Fermi level are averaged over about 0.1 eV. Its bands overlap so little that this average may be what gives it most of them, so they and the Sommerfeld coefficient are only rough.", "Through its 3 S, Mn shares an edge with 1 Mn, and corners with 4 Mn (Mn–S–Mn 119 to 122°). That count leaves out P.", "The formation energy is relative to antiferromagnetic δ-Mn (lower in r²SCAN than its usual form), black P (measured enthalpies usually start from red P or else from white P, which lies higher) and orthorhombic S₈.", "Another structure of this formula, one built by analogy with a form of CoPS, in space group P2_13, lies 34 meV per atom below the crystal. That structure has a formation energy of −0.537 eV per atom and 17.7 Å³ per atom, and is listed with 12 atoms in its primitive cell. On its own mesh of k-points, that structure's gap is zero in r²SCAN (a full calculation may find another magnetic order, and a gap that differs by about 1 eV).", "The MnS in the mixture lies 45 meV per atom below its usual form, which is in space group Fm-3m (COD 9008675).", "Any gap is under 0.05 eV, as the valence and conduction bands touch or nearly do. They are at most 0.01 eV apart.", "Its bands, in r²SCAN, touch or overlap only slightly, and that functional can close a real gap."]}, "run_times": {"relaxation_and_ground_state": ["The learned potential PET-OMat, first guess at the structure, which DFT may not use (12 atoms): 10 s on 4 vCPUs (AMD EPYC).", "r²SCAN single point, 3 runs (12 atoms): from 13 s (288 k-points, light settings) to 18 s (60 k-points, spin-polarised) on 4 vCPUs (AMD EPYC), summing to 44 s.", "r²SCAN single point, 37 runs: from 7 s (12 atoms, 288 k-points, spin-polarised, light settings) to 29 s (12 atoms, 490 k-points, spin-polarised) on 16 vCPUs (AMD EPYC), summing to 11 min.", "r²SCAN relaxation, 13 runs: from 13 s (12 atoms, 240 k-points, spin-polarised, 2 steps) to 65 s (12 atoms, 252 k-points, spin-polarised, 13 steps) on 16 vCPUs (AMD EPYC), summing to 6.9 min.", "r²SCAN single point with band energies, 3 runs (24 atoms, 252 k-points, spin-polarised): from 31 s (bands at 27 k-points) to 57 s (bands at 202 k-points) on 16 vCPUs (AMD EPYC), summing to 2.1 min.", "Together these used 5.3 vCPU-hours."]}}